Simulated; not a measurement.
{"material": "amorphous Bi₃₉Zr₂₄Ba₁₀Te₂₇ oxide", "family": "optical oxide films and glasses", "design": {"base": "Bi", "second": "Te", "second_percent": 27, "third": "Ba", "third_percent": 10, "fourth": "Zr", "fourth_percent": 24}, "nominal_atomic_percent": {"Ba": 3.7, "Bi": 14.42, "O": 63.03, "Te": 9.98, "Zr": 8.87}, "method": "One cell of this glass, which learned potentials quenched from the melt and DFT then relaxed. One cell's values scatter about the glass's. Springs kept the hot anions from pairing. So fast a quench leaves more disorder than a real glass has, and the composition may really crystallise or unmix. VASP then calculated the cells in r²SCAN+rVV10 at one k-point, without spin. A cell counts as relaxed if no force is over 0.15 eV/Å. A learned potential proposes how the ions follow a strain or a field, and directions in which it slides are pinned. That can leave one cell's modulus a fifth too high. The moduli are Voigt's averages, an upper bound. Neighbours are counted within 1.32 times the cation's usual distance to its three nearest anions, and their means are over the cations. The mean bond length averages each kind of bond's median. The formation energy is from the elements' crystals and molecules, whose runs had their own cutoff and k-meshes, with no correction. The electrons' responses are plain r²SCAN's. ε∞ and the Born charges are from our DFT code, by perturbation theory on a 3×3×3 mesh, and the ions' part of κ from its r²SCAN+rVV10 forces at one k-point. For the charges and the ions' part, our DFT code first relaxed each cell's atoms and volume again, in r²SCAN+rVV10. ε∞, the other values and any relaxed structure shown are of the cells as VASP had relaxed them. The spectrum is VASP's, of independent electrons on a 2×2×2 mesh, with the empty bands raised by HSE06's shift. Tauc's line is fitted where α is 30,000 to 200,000 per cm, and no gap is given where it ends well below the cells' lowest transitions. The index is at 633 nm, from our DFT code's ε∞, with that spectrum's dispersion.", "check_against_measurements": {"summary": "Against measurements on dense films and bulk glasses of oxides and oxynitrides, this method's mean error, and its root-mean-square error in a change, were: density 1% low and 5% (45 cases); Young's modulus 18% low and 21% (29 cases); index 1% high and 3% (34 cases); dielectric constant κ 3% low and 37% (76 cases); Tauc gap 13% low and 23% (31 cases, and 1 with no value). Over amorphous materials of all sorts, they were 1% high and 2% for 50 bond lengths, and 1% high and 13% for 53 coordination numbers. No formation energy or thermal conductivity was compared. Those cases had ε∞, the Born charges and the forces from VASP, so the index and κ with our DFT code's haven't been compared with measurements.", "properties": {"density": {"bar": "met", "least_change_taken_as_resolved": "12%"}, "Young's modulus": {"bar": "missed, with an error in a change of 21% (23% among films), against a bar of 11% and 64% for predicting no change", "least_change_taken_as_resolved": "26%"}, "refractive index": {"bar": "missed, with an error in a change of 4.1% among films, against a bar of 3.5% and 19% for predicting no change", "least_change_taken_as_resolved": "7%"}, "dielectric constant κ": {"bar": "missed, with an error in a change of 37% (45% among films), against a bar of 15% and 90% for predicting no change", "least_change_taken_as_resolved": "57%"}, "Tauc gap": {"bar": "missed, with an error in a change of 23%, against a bar of 9% and 39% for predicting no change", "least_change_taken_as_resolved": "26%"}, "mean bond length": {"bar": "missed, with an error in a change of 2.7% among films, against a bar of 2% and 22% for predicting no change", "least_change_taken_as_resolved": "4%"}, "mean coordination number": {"bar": "missed, with an error in a change of 13% (15% among films), against a bar of 10% and 69% for predicting no change", "least_change_taken_as_resolved": "17%"}}}, "atoms_in_the_cell": {"Ba": 4, "Bi": 14, "O": 63, "Te": 10, "Zr": 9}, "density_g_per_cm3": 6.464, "youngs_modulus_gpa": null, "mean_coordination": 5.108, "mean_bond_length_angstrom": 2.237, "formation_energy_ev_per_atom": -2.061, "static_dielectric_constant": 18.834, "refractive_index": 2.165, "tauc_gap_ev": 3.676, "bulk_modulus_gpa": null, "shear_modulus_gpa": null, "electronic_dielectric_constant": 4.438, "hse06_gap_between_levels_at_gamma_ev": 3.838, "failures": [], "structure_from_the_learned_potential": {"cubic_cell_side_angstrom": 11.984, "positions_angstrom": {"Ba": [[4.107, 7.547, 10.874], [0.549, 8.221, 8.887], [7.681, 4.84, 4.002], [2.956, 2.558, 4.079]], "Bi": [[6.447, 7.768, 2.023], [5.819, 11.115, 5.134], [6.174, 1.924, 2.007], [0.825, 10.194, 0.045], [3.537, 6.558, 4.448], [6.184, 4.634, 7.697], [2.185, 11.524, 6.35], [9.001, 0.921, 3.986], [8.577, 1.912, 11.741], [0.076, 10.95, 3.383], [1.034, 6.598, 1.03], [8.37, 8.951, 5.685], [0.241, 2.083, 0.935], [4.667, 1.357, 7.995]], "O": [[11.962, 4.899, 0.275], [10.447, 7.098, 0.784], [7.081, 7.273, 10.956], [5.282, 6.239, 3.295], [4.84, 0.532, 3.027], [9.956, 8.504, 9.585], [10.393, 2.918, 11.95], [0.46, 2.935, 3.136], [3.243, 9.206, 8.868], [11.568, 11.96, 1.363], [6.592, 4.466, 9.711], [11.187, 7.683, 3.654], [7.289, 11.563, 0.574], [8.024, 3.953, 0.716], [7.996, 7.028, 6.583], [10.151, 4.619, 2.745], [1.16, 3.069, 9.2], [3.549, 4.841, 5.765], [4.477, 9.827, 3.495], [1.321, 8.121, 11.504], [7.989, 9.85, 10.549], [10.695, 9.789, 11.795], [0.831, 9.496, 5.038], [11.944, 10.886, 9.456], [4.579, 0.939, 0.074], [10.087, 10.081, 2.72], [7.735, 11.211, 4.287], [2.345, 11.814, 3.666], [11.101, 7.922, 6.575], [11.131, 4.076, 7.579], [2.689, 5.289, 3.078], [9.029, 11.223, 8.091], [9.993, 5.633, 5.272], [5.552, 6.156, 0.719], [1.38, 1.098, 11.276], [9.023, 1.001, 1.678], [1.126, 9.667, 2.088], [8.469, 9.047, 1.016], [2.849, 2.975, 1.155], [8.139, 6.47, 1.727], [1.376, 3.182, 6.261], [2.208, 7.533, 6.849], [8.094, 7.952, 3.822], [6.617, 11.981, 7.196], [0.469, 0.643, 5.978], [7.38, 2.174, 3.828], [6.338, 2.539, 7.388], [0.528, 5.78, 9.291], [3.807, 3.394, 8.023], [5.115, 3.702, 0.037], [11.037, 1.477, 8.518], [9.678, 0.088, 11.079], [9.082, 5.724, 10.978], [3.822, 0.96, 6.117], [2.88, 5.832, 0.36], [5.382, 9.52, 0.082], [9.202, 1.36, 6.351], [10.498, 2.989, 4.954], [8.254, 4.422, 7.02], [6.328, 9.216, 5.848], [2.278, 0.415, 8.306], [4.425, 6.686, 8.379], [5.137, 3.507, 2.867]], "Te": [[9.482, 5.891, 7.063], [8.14, 0.929, 7.854], [3.89, 8.207, 7.43], [3.634, 11.115, 2.44], [6.391, 10.759, 11.118], [11.623, 4.191, 9.466], [0.336, 7.693, 5.185], [11.498, 4.316, 4.05], [2.385, 4.413, 7.309], [3.681, 2.468, 11.507]], "Zr": [[11.341, 2.172, 6.676], [9.956, 5.0, 0.684], [7.017, 5.29, 11.439], [9.433, 10.993, 0.965], [0.733, 0.815, 9.432], [8.961, 7.869, 11.239], [9.614, 8.03, 2.442], [9.962, 10.541, 9.743], [4.193, 4.91, 1.626]]}}, "structure_relaxed_by_dft": {"cubic_cell_side_angstrom": 11.912, "positions_angstrom": {"Ba": [[4.02, 7.404, 10.868], [0.615, 7.938, 8.933], [7.479, 4.54, 4.456], [2.804, 2.583, 4.067]], "Bi": [[6.418, 7.628, 2.21], [5.91, 11.17, 5.233], [6.09, 1.941, 1.949], [0.864, 10.107, 0.055], [3.747, 6.69, 4.421], [6.328, 5.265, 7.887], [2.308, 11.597, 6.22], [9.019, 0.907, 3.889], [8.412, 1.76, 11.618], [0.114, 11.118, 3.224], [0.959, 6.448, 1.059], [8.522, 9.005, 5.564], [0.299, 2.395, 0.704], [4.772, 2.09, 7.724]], "O": [[11.783, 4.675, 0.313], [10.411, 6.911, 0.74], [6.768, 6.979, 10.755], [5.691, 6.303, 3.795], [5.002, 0.335, 3.056], [9.832, 8.177, 9.576], [10.141, 2.916, 11.846], [0.409, 3.179, 2.819], [3.205, 9.306, 9.154], [11.51, 11.791, 1.078], [6.334, 4.203, 9.675], [11.134, 7.579, 3.693], [7.287, 11.421, 0.482], [7.805, 3.777, 0.849], [8.235, 7.131, 6.689], [9.916, 4.69, 2.82], [0.522, 2.669, 10.122], [3.517, 4.922, 5.629], [4.462, 9.689, 3.713], [1.309, 7.953, 11.499], [7.83, 9.598, 10.396], [10.658, 9.633, 11.646], [0.384, 9.811, 5.057], [11.884, 10.59, 9.396], [4.594, 0.691, 0.22], [10.094, 10.013, 2.666], [7.804, 11.089, 4.315], [2.439, 11.743, 3.615], [11.318, 7.681, 6.527], [11.116, 3.805, 7.803], [2.883, 5.552, 2.909], [8.995, 10.967, 7.928], [9.942, 5.43, 5.366], [5.361, 5.994, 0.905], [1.946, 0.748, 11.168], [9.004, 0.926, 1.602], [1.158, 9.613, 2.139], [8.453, 8.951, 0.952], [2.734, 2.745, 0.939], [8.071, 6.45, 1.497], [1.284, 3.466, 6.176], [2.208, 8.374, 6.728], [8.139, 7.89, 3.741], [6.772, 0.552, 7.094], [0.739, 0.875, 5.577], [7.318, 2.063, 3.82], [5.894, 3.528, 6.713], [0.935, 5.339, 9.246], [3.301, 3.726, 8.143], [5.117, 3.485, 0.043], [11.108, 1.121, 8.214], [9.54, 11.888, 10.821], [8.802, 5.508, 10.949], [3.873, 1.205, 6.015], [2.654, 5.537, 0.144], [5.361, 9.371, 0.14], [9.379, 1.307, 6.231], [10.569, 2.935, 4.811], [8.33, 4.584, 7.378], [6.507, 9.268, 5.979], [2.128, 0.617, 8.155], [4.069, 6.857, 8.156], [4.927, 3.425, 2.861]], "Te": [[9.653, 5.944, 7.134], [8.491, 0.864, 7.818], [3.876, 8.627, 7.56], [3.748, 10.923, 2.501], [6.302, 10.589, 11.039], [11.434, 4.216, 9.656], [0.507, 7.95, 5.053], [11.367, 4.42, 3.976], [2.253, 4.834, 7.092], [3.538, 1.956, 11.29]], "Zr": [[11.451, 2.186, 6.553], [9.666, 4.867, 0.746], [6.71, 5.004, 11.478], [9.449, 10.869, 0.884], [0.706, 0.591, 9.431], [8.629, 7.624, 11.175], [9.641, 7.957, 2.356], [9.89, 10.208, 9.669], [3.95, 4.617, 1.374]]}}, "notes_on_the_results": {"why_null": "Values of youngs_modulus_gpa, bulk_modulus_gpa and shear_modulus_gpa that aren't known to be sound are left out."}, "run_times": ["r²SCAN response to a field in our DFT code, 8 runs (97 to 100 atoms): 33 to 56 s each on one H100.", "r²SCAN+rVV10 relaxation in our DFT code, 4 runs (97 to 100 atoms): 128 to 306 s each on 8 vCPUs (AMD EPYC, Intel Xeon).", "r²SCAN+rVV10 force constants in our DFT code, along moves proposed by the learned potential PET-MAD-S 1.6, 4 runs (97 to 100 atoms): 142 to 363 s each on 8 vCPUs (AMD EPYC, Intel Xeon)."]}